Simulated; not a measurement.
{"formula": "Co2Zn2Ge", "space_group": "P4/mbm", "property": "magnetic ground state among collinear orders", "method": {"name": "r²SCAN", "program": "dft", "known_error": "On metals of V to Ni other than oxides and halides in our tests, it told rightly whether a magnet has a net moment or is an antiferromagnet in 82 of 96, made strong magnets' net moments 14% too large on average, and gave moments to 13 of 22 that have no magnetic order. Its competing phases and elements may have used any of our builds. Put on one zero, their energies agreed within 0.13 meV per atom in nine of ten, but about one magnetic run in fifty ended in another state."}, "notes": ["The moments are spins alone, and a site's is that within a sphere whose radius is about 0.4 of its atom's shortest bond.", "r²SCAN puts the magnetic metals Cr, Fe and Co too low in energy beside many of their compounds, so one that has been made can seem unstable, most of all where that element is among its competing phases.", "Plain r²SCAN's moments in the antiferromagnetic metals that we tested were about right where the measured ones are large, but 1 to 2 μB too high where those are about 2 μB or less. Plain r²SCAN also gives moments, small or large, to many metals that have no magnetic order."], "caution": "Some of these results are doubtful; see the notes after them.", "values": {"magnetic_order": "antiferromagnetic", "kind_of_order_is_decided_in_this_method": true, "net_moment_μB_per_formula_unit": 0.0, "site_moments_μB": {"Co": [1.1, -1.1]}, "list_of_orders": [{"order": "the ground state's order (spins opposed in all of the Co–Co pairs at 3.17 Å and all at 3.84 Å)", "energy_meV_per_magnetic_atom": -32}, {"order": "spins opposed in half of the Co–Co pairs at 3.17 Å and all at 3.84 Å", "energy_meV_per_magnetic_atom": -10.5}, {"order": "spins opposed in none of the Co–Co pairs at 3.17 Å and all at 3.84 Å (0.7 μB on Co)", "energy_meV_per_magnetic_atom": -9.8}, {"order": "parallel spins (0.6 μB on Co)", "energy_meV_per_magnetic_atom": 0}]}, "structure": {"cell": {"a": 5.846, "c": 3.865}, "sites": [["Co", "4g", 0.1411, 0.6411, 0], ["Zn", "4h", 0.3426, 0.8426, 0.5], ["Ge", "2a", 0, 0, 0]], "relaxed_in": "r²SCAN", "starting_structure": "a calculated one from the Alexandria database"}, "ground_state": {"method": "r²SCAN", "program": "dft", "energy_above_hull_meV_per_atom": 134}, "notes_on_the_results": {"notes": ["By their coarse meshes of k-points, the list's energies can be several meV off.", "Spins are parallel out to 2.33 Å, and opposed in all of the Co–Co pairs at 3.19 Å and in all at 3.86 Å.", "This is the lowest state found from 12 collinear starts. The list's distances and energies, per Co, are from rougher runs with fewer k-points, on the structure relaxed from parallel spins. With the two compared states relaxed and with the full k-points, this state lies 34 meV per Co below parallel spins. The list leaves out further states, from +5.2 up."]}}